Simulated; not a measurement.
{"material": "amorphous SiO₂/largely crystalline HfO₂ with an oxide layer of 75% V and 25% Ti", "family": "dipole layers between amorphous silica and largely crystalline hafnia", "design": {"dopant": "V", "codopant": "Ti", "share": 25}, "added_cations_1e14_per_cm2": {"Ti": 1.81, "V": 5.44}, "method": "Learned potentials made this structure. NEP89 quenched the two films, and PET-MAD relaxed them, and then, with every mass set to 25 u, melted the middle of the stack at 5000 K, held it at 3200 K for 4.5 ps, cooled it to 1400 K in 9 ps and then to 100 K, and relaxed it. r²SCAN at 500 eV (PAW, Γ point, dipole correction) then relaxed it for up to 12 steps, towards 0.12 eV/Å. Atoms tagged 0 stayed where the potentials put them, and those tagged 2 moved as one body. The undoped stacks' and crystalline oxides' values were calculated beforehand in the DFT code, with the same PAW files. A threshold shift is the vacuum step of a blank, which is the same stack with a layer of HfO₂, less this stack's.", "check_against_measurements": "This method missed its check: for six elements, differences between mean shifts were 0.32 V off, where 0.25 was allowed and predicting no change gives 0.44. That supports a large change's direction, and not its size. The other quantities are unchecked. Measured with Ti alone, in other stacks: about +0.25 V for 1 nm of its oxide (Maeng et al., Applied Physics Letters 96, 082905, 2010). No measured shift was compared for V.", "limits": "There is no silicon channel, gate metal or fixed charge, and the layer was put at the interface by hand. The potentials have no explicit long-range electrostatics. PET-MAD's energies favour large dipoles more than r²SCAN's do, so it probably exaggerates differences between layers. The slab's free faces can set its gap. The melt's height is fixed by an assumed volume for each oxide, which the added thickness mostly repeats.", "note": "This is one small glass. Its step scatters from glass to glass by 0.6 to 1.2 V, depending on the layer, so only the mean of many is a prediction. A state's shares are as the DFT code divides it among the atoms, and another division would give other shares.", "zero_of_the_shifts": "The blank only adds HfO₂ to HfO₂, which should shift nothing, yet its vacuum step lies 0.26 ± 0.05 V from that of the stack with no layer, for an unknown cause. So the zero of these shifts is unsure by about that much, and those from the blank were mostly more negative than the measured ones. This layer's mean shift is negative from the blank and positive from the stack with no layer, so the calculation doesn't show which way it moves a threshold.", "threshold_shift_of_all_cells_V": {"mean": -0.222, "standard_error": 0.061, "cells": 125, "mean_from_the_stack_with_no_layer": 0.061}, "r2SCAN": {"vacuum_step_hafnia_less_silica_eV": -1.327, "slab_gap_eV": 1.968, "highest_filled_state_shares": {"O": 0.94, "Si": 0.0, "Hf": 0.05, "V": 0.0, "Ti": 0.0}, "lowest_empty_state_shares": {"O": 0.22, "Si": 0.0, "Hf": 0.01, "V": 0.76, "Ti": 0.0}, "threshold_shift_V": -0.363, "largest_force_left_eV_per_angstrom": 0.116, "dopants": {"Ti": {"effective_coordination_number": 4.07, "oxygen_bond_angstrom": 1.848, "share_of_its_oxygens_on_Si": 0.22, "share_of_its_oxygens_on_Hf": 0.56}, "V": {"effective_coordination_number": 4.13, "oxygen_bond_angstrom": 1.738, "share_of_its_oxygens_on_Si": 0.08, "share_of_its_oxygens_on_Hf": 0.71}}, "Si_O_Si_bridges": 46, "oxygens_on_one_Si": 4, "O_O_bonds": 0}, "structure_from_the_learned_potentials": {"cell_angstrom": [10.5, 10.5, 30.0], "elements": "O O O O O O O O O Si O O Si Si O Si Si Si O O O O O O O Si O O O O O Si O O O O O O O O O O Si Si Si O Si O O O Si O O O Si Si O O Si Si Si O Si O Si Si O O Si O Si Si O Hf O O O O O O O Hf Hf O O O Hf Hf O Hf O O O Hf Hf O Hf O O O Hf O O O O O O Hf O O O O Hf O O Hf O Hf Hf O O O O Hf O Hf O O O O O Hf O Hf Hf O Hf Hf O Hf O Hf O O O O V V O V O V O O O O O Ti O O O O O O O V V O O O Ti", "tags": "100100010010101110101101110110001101111000110010000000101110111110110000222121121221112121122211111112121211212221111122122112111222221221222122111111111111111111111111111", "positions_angstrom": [[2.449, 2.507, 10.414], [7.977, 2.748, 7.03], [0.426, 9.484, 7.613], [2.656, 9.23, 12.845], [2.584, 2.646, 5.903], [4.185, 0.449, 6.364], [9.515, 9.741, 5.426], [1.779, 5.764, 10.184], [2.039, 4.202, 7.929], [7.746, 1.691, 8.226], [0.222, 9.76, 12.349], [6.371, 1.012, 7.769], [2.68, 1.115, 9.613], [0.568, 9.525, 5.986], [3.956, 6.886, 12.267], [5.369, 5.235, 9.834], [1.287, 5.57, 11.748], [9.56, 9.828, 8.4], [6.576, 10.301, 10.329], [1.297, 8.131, 5.489], [8.419, 6.252, 10.239], [4.265, 0.809, 9.703], [8.597, 4.931, 5.789], [8.82, 8.12, 12.005], [7.616, 2.126, 9.79], [2.448, 2.694, 12.045], [0.085, 3.268, 6.401], [5.992, 8.3, 12.828], [5.848, 6.622, 10.559], [8.351, 9.051, 7.645], [9.152, 0.88, 8.23], [5.559, 10.349, 7.022], [3.908, 2.708, 12.731], [10.199, 5.663, 11.831], [2.138, 6.81, 7.665], [1.786, 1.343, 12.674], [9.682, 9.396, 9.929], [6.302, 1.914, 12.007], [1.737, 4.115, 12.306], [9.245, 4.48, 8.373], [2.243, 1.184, 8.055], [7.773, 6.522, 7.74], [8.855, 6.526, 11.752], [2.883, 7.657, 13.206], [9.147, 3.828, 6.864], [1.614, 5.299, 5.606], [5.367, 3.205, 12.293], [8.038, 7.598, 5.403], [1.598, 0.23, 5.653], [6.657, 4.666, 9.0], [1.607, 3.85, 6.411], [4.051, 5.562, 8.923], [10.165, 6.702, 6.769], [6.602, 9.758, 5.882], [7.261, 1.105, 11.011], [1.216, 6.734, 6.33], [0.064, 4.362, 18.442], [4.487, 8.846, 10.698], [5.126, 9.946, 9.737], [2.69, 1.112, 6.486], [5.173, 7.676, 11.569], [1.615, 6.729, 12.882], [9.377, 9.552, 11.508], [1.95, 10.441, 10.481], [1.693, 10.324, 12.098], [8.066, 5.465, 8.92], [5.105, 4.138, 10.994], [8.501, 0.396, 11.778], [8.619, 6.443, 6.367], [5.19, 9.317, 8.254], [2.451, 5.576, 8.677], [8.099, 9.102, 6.033], [5.486, 4.008, 22.779], [4.017, 7.509, 24.167], [2.721, 2.262, 24.542], [7.929, 4.545, 18.295], [5.163, 9.259, 24.592], [5.151, 4.123, 19.171], [1.148, 1.998, 20.962], [8.016, 4.01, 22.589], [9.58, 9.192, 16.994], [6.603, 5.759, 23.07], [1.352, 2.262, 23.067], [4.524, 10.096, 20.261], [0.412, 0.181, 18.845], [2.23, 3.948, 19.331], [1.354, 9.261, 23.065], [2.156, 7.568, 20.305], [10.415, 2.259, 24.593], [6.335, 0.562, 19.913], [8.348, 0.524, 19.231], [2.722, 9.264, 24.539], [2.72, 5.765, 24.541], [4.017, 0.509, 24.169], [0.326, 4.047, 20.385], [9.13, 2.636, 16.994], [7.655, 4.059, 20.295], [8.668, 3.403, 13.355], [6.716, 2.29, 20.94], [2.496, 5.896, 17.518], [9.267, 0.611, 17.427], [2.767, 7.511, 22.582], [1.052, 7.481, 16.213], [5.162, 5.758, 24.592], [2.478, 9.697, 16.577], [7.971, 5.762, 24.546], [5.031, 1.712, 16.122], [3.756, 4.39, 20.517], [0.236, 4.011, 22.78], [9.295, 2.726, 20.413], [0.238, 7.511, 22.779], [10.415, 9.26, 24.592], [9.268, 7.51, 24.172], [3.152, 8.417, 18.737], [3.958, 2.39, 20.852], [6.876, 6.1, 17.131], [5.504, 9.664, 15.519], [3.078, 7.745, 16.818], [4.016, 4.008, 24.17], [8.017, 0.51, 22.588], [9.424, 9.062, 20.764], [7.973, 2.262, 24.547], [8.018, 7.509, 22.588], [2.946, 0.8, 20.493], [1.519, 5.718, 20.998], [6.604, 2.261, 23.072], [6.688, 8.975, 20.775], [1.669, 9.44, 20.969], [5.009, 7.242, 17.347], [2.766, 0.511, 22.583], [5.489, 0.511, 22.78], [9.269, 0.509, 24.171], [0.238, 0.51, 22.776], [1.352, 5.762, 23.066], [5.222, 8.152, 19.317], [5.163, 2.259, 24.597], [6.605, 9.26, 23.069], [9.9, 0.468, 20.615], [5.491, 7.509, 22.779], [9.267, 4.01, 24.174], [7.972, 9.263, 24.545], [8.29, 7.395, 20.534], [2.764, 4.011, 22.586], [10.414, 5.761, 24.595], [4.024, 6.598, 20.268], [0.504, 4.419, 16.205], [7.704, 4.504, 13.922], [1.71, 0.358, 17.548], [0.531, 7.54, 18.905], [9.36, 4.257, 17.004], [3.638, 7.631, 14.705], [10.316, 7.664, 17.334], [7.886, 5.925, 12.902], [6.042, 4.014, 13.534], [6.786, 7.071, 15.35], [7.091, 7.25, 18.861], [8.175, 4.751, 15.648], [4.943, 3.204, 17.499], [6.792, 5.76, 21.017], [9.291, 5.485, 20.546], [2.864, 1.205, 18.436], [0.678, 1.216, 16.559], [5.983, 1.747, 18.309], [3.063, 3.416, 16.947], [5.924, 9.785, 18.157], [1.795, 4.386, 17.488], [5.967, 0.447, 16.728], [7.592, 0.647, 16.295], [9.103, 6.483, 17.145], [5.704, 4.508, 16.639], [5.608, 8.132, 14.626]]}, "structure_after_r2SCAN": {"cell_angstrom": [10.5, 10.5, 30.0], "elements": "O O O O O O O O O Si O O Si Si O Si Si Si O O O O O O O Si O O O O O Si O O O O O O O O O O Si Si Si O Si O O O Si O O O Si Si O O Si Si Si O Si O Si Si O O Si O Si Si O Hf O O O O O O O Hf Hf O O O Hf Hf O Hf O O O Hf Hf O Hf O O O Hf O O O O O O Hf O O O O Hf O O Hf O Hf Hf O O O O Hf O Hf O O O O O Hf O Hf Hf O Hf Hf O Hf O Hf O O O O V V O V O V O O O O O Ti O O O O O O O V V O O O Ti", "tags": "100100010010101110101101110110001101111000110010000000101110111110110000222121121221112121122211111112121211212221111122122112111222221221222122111111111111111111111111111", "positions_angstrom": [[2.364, 2.473, 10.4], [7.977, 2.748, 7.03], [0.426, 9.484, 7.613], [2.604, 9.197, 12.779], [2.584, 2.646, 5.903], [4.185, 0.449, 6.364], [9.515, 9.741, 5.426], [1.731, 5.733, 10.16], [2.039, 4.202, 7.929], [7.746, 1.691, 8.226], [0.165, 9.718, 12.36], [6.371, 1.012, 7.769], [2.637, 1.085, 9.615], [0.568, 9.525, 5.986], [3.836, 6.824, 12.187], [5.351, 5.186, 9.826], [1.189, 5.52, 11.699], [9.56, 9.828, 8.4], [6.535, 10.25, 10.334], [1.297, 8.131, 5.489], [8.392, 6.32, 10.195], [4.218, 0.767, 9.742], [8.597, 4.931, 5.789], [8.767, 8.102, 12.012], [7.591, 2.093, 9.798], [2.343, 2.656, 12.024], [0.085, 3.268, 6.401], [5.85, 8.272, 12.806], [5.824, 6.532, 10.618], [8.351, 9.051, 7.645], [9.152, 0.88, 8.23], [5.559, 10.349, 7.022], [3.813, 2.641, 12.681], [10.097, 5.591, 11.781], [2.138, 6.81, 7.665], [1.679, 1.311, 12.659], [9.655, 9.386, 9.93], [6.215, 1.837, 11.985], [1.647, 4.083, 12.29], [9.245, 4.48, 8.373], [2.243, 1.184, 8.055], [7.773, 6.522, 7.74], [8.79, 6.516, 11.725], [2.763, 7.613, 13.111], [9.147, 3.828, 6.864], [1.614, 5.299, 5.606], [5.262, 3.122, 12.213], [8.038, 7.598, 5.403], [1.598, 0.23, 5.653], [6.657, 4.666, 9.0], [1.607, 3.85, 6.411], [4.051, 5.562, 8.923], [10.165, 6.702, 6.769], [6.602, 9.758, 5.882], [7.214, 1.061, 11.004], [1.216, 6.734, 6.33], [-0.205, 4.357, 18.27], [4.424, 8.763, 10.631], [5.085, 9.907, 9.742], [2.69, 1.112, 6.486], [5.082, 7.612, 11.542], [1.482, 6.712, 12.799], [9.328, 9.528, 11.507], [1.876, 10.414, 10.457], [1.621, 10.297, 12.073], [8.066, 5.465, 8.92], [5.026, 4.014, 10.887], [8.45, 0.367, 11.782], [8.619, 6.443, 6.367], [5.19, 9.317, 8.254], [2.451, 5.576, 8.677], [8.099, 9.102, 6.033], [5.172, 4.032, 22.563], [3.703, 7.533, 23.95], [2.407, 2.286, 24.325], [7.643, 4.515, 18.101], [4.849, 9.283, 24.376], [4.9, 4.124, 18.934], [0.848, 2.009, 20.745], [7.702, 4.034, 22.373], [9.331, 9.153, 16.797], [6.289, 5.783, 22.853], [1.038, 2.286, 22.85], [4.218, 10.102, 20.07], [0.09, 0.199, 18.633], [1.961, 3.96, 19.173], [1.04, 9.285, 22.848], [1.861, 7.578, 20.097], [10.1, 2.283, 24.377], [6.012, 0.579, 19.726], [8.03, 0.54, 19.026], [2.408, 9.288, 24.322], [2.406, 5.789, 24.324], [3.702, 0.533, 23.953], [0.042, 4.066, 20.209], [8.87, 2.609, 16.87], [7.356, 4.07, 20.102], [8.534, 3.346, 13.182], [6.408, 2.313, 20.727], [2.226, 5.895, 17.398], [8.948, 0.571, 17.213], [2.453, 7.535, 22.365], [0.798, 7.412, 15.989], [4.847, 5.782, 24.375], [2.142, 9.644, 16.368], [7.657, 5.786, 24.329], [4.735, 1.737, 15.903], [3.542, 4.37, 20.305], [-0.078, 4.035, 22.563], [8.996, 2.754, 20.226], [-0.076, 7.535, 22.562], [10.101, 9.284, 24.376], [8.953, 7.534, 23.955], [2.885, 8.425, 18.544], [3.683, 2.367, 20.622], [6.608, 6.088, 16.989], [5.147, 9.661, 15.414], [2.798, 7.712, 16.656], [3.701, 4.032, 23.953], [7.703, 0.534, 22.371], [9.125, 9.093, 20.567], [7.659, 2.286, 24.33], [7.704, 7.533, 22.371], [2.631, 0.797, 20.268], [1.167, 5.769, 20.787], [6.29, 2.285, 22.855], [6.392, 8.994, 20.576], [1.369, 9.458, 20.746], [4.745, 7.213, 17.167], [2.452, 0.535, 22.367], [5.174, 0.535, 22.563], [8.955, 0.533, 23.954], [-0.076, 0.534, 22.559], [1.038, 5.786, 22.849], [4.945, 8.153, 19.139], [4.849, 2.283, 24.38], [6.29, 9.284, 22.853], [9.582, 0.501, 20.41], [5.176, 7.533, 22.562], [8.952, 4.034, 23.957], [7.658, 9.287, 24.328], [8.017, 7.41, 20.337], [2.45, 4.035, 22.369], [10.1, 5.785, 24.378], [3.725, 6.592, 20.07], [0.252, 4.406, 16.044], [7.576, 4.447, 13.766], [1.376, 0.318, 17.321], [0.257, 7.562, 18.678], [9.096, 4.233, 16.85], [3.471, 7.544, 14.612], [10.053, 7.618, 17.1], [7.77, 5.909, 12.819], [5.915, 4.002, 13.412], [6.676, 7.129, 15.276], [6.826, 7.273, 18.671], [7.952, 4.699, 15.486], [4.668, 3.213, 17.235], [6.466, 5.772, 20.801], [8.988, 5.508, 20.337], [2.534, 1.172, 18.205], [0.351, 1.158, 16.31], [5.666, 1.735, 18.092], [2.783, 3.421, 16.764], [5.614, 9.793, 17.975], [1.521, 4.384, 17.335], [5.658, 0.466, 16.556], [7.282, 0.608, 16.089], [8.844, 6.419, 16.984], [5.437, 4.518, 16.385], [5.415, 8.112, 14.584]]}, "run_times": ["melt and quench of 2 cells with the learned potential PET-MAD, 64 runs (171 atoms): 2,806 to 5,474 s each on 4 vCPUs (AMD EPYC, Intel Xeon).", "r²SCAN relaxation, 127 runs (171 atoms): 115 to 875 s each on 16 vCPUs (AMD EPYC, Intel Xeon).", "HSE06 single point, 4 runs (171 atoms): 516 to 1,240 s each on 16 vCPUs (AMD EPYC, Intel Xeon)."]}